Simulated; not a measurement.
{"formula": "Ti8GeSi7", "space_group": "P-1", "property": "relaxed structure and formation energy", "method": {"name": "r²SCAN", "program": "dft", "known_error": "On alloys and other crystals with few anions or none in our tests, it missed measured formation enthalpies by 0.05 eV per atom and volumes by 1.5% on average. Its competing phases and elements may have used one too. Put on one zero, their energies agreed within 0.13 meV per atom in nine of ten, but about one magnetic run in fifty ended in another state."}, "notes": ["A learned potential took the relaxation's first steps, and DFT finished it. No distortion of lower symmetry was looked for, except any that an order of spins or orbitals brings, so the crystal may be unstable against one.", "The hull is built from a list of measured and predicted phases of these elements, in the same method. Most of those were relaxed by a learned potential and then loosely by DFT, which in a few left the potential's cell as it was.", "In our tests the cohesive energies of 22 transition metals missed by 0.4 eV per atom on average, and a compound carries its elements' errors in proportion.", "The states at the Fermi level are averaged over about 0.1 eV.", "A label such as Ti1 counts that element's sites, in the structure's order.", "The formation energy is relative to ω-Ti (lower in r²SCAN than its usual form), diamond Ge and diamond Si.", "Our list of phases has no other structure of this formula, so none was compared."], "structure": {"cell": {"a": 8.227, "b": 8.233, "c": 8.837, "alpha": 110.16, "beta": 110.12, "gamma": 105.11}, "sites": [["Ti", "2i", 0.0361, 0.2114, 0.3754], ["Ti", "2i", 0.0871, 0.405, 0.1279], ["Ti", "2i", 0.1625, 0.8411, 0.3771], ["Ti", "2i", 0.2143, 0.0393, 0.1246], ["Ti", "2i", 0.2862, 0.4585, 0.872], ["Ti", "2i", 0.3359, 0.6592, 0.6243], ["Ti", "2i", 0.4129, 0.0894, 0.8751], ["Ti", "2i", 0.4608, 0.2888, 0.6227], ["Ge", "2i", 0.2594, 0.7118, 0.1248], ["Si", "2i", 0.0121, 0.4679, 0.625], ["Si", "2i", 0.0934, 0.1368, 0.8748], ["Si", "2i", 0.1565, 0.112, 0.625], ["Si", "2i", 0.2382, 0.7831, 0.8725], ["Si", "2i", 0.344, 0.3869, 0.3751], ["Si", "2i", 0.4068, 0.3622, 0.1249], ["Si", "2i", 0.49, 0.0353, 0.3773]], "relaxed_in": "r²SCAN", "before_relaxation": {"source": "an ordered model of a disordered alloy, made by putting other elements into a structure from the Materials Project or the Crystallography Open Database and relaxing it with the learned potential PET-OMat", "space_group": "P-1", "cell": {"a": 8.279, "b": 8.283, "c": 8.866, "alpha": 110.08, "beta": 110.05, "gamma": 105.37}, "sites": [["Ti", "2i", 0.0352, 0.2126, 0.3756], ["Ti", "2i", 0.088, 0.4035, 0.1282], ["Ti", "2i", 0.1618, 0.8427, 0.3778], ["Ti", "2i", 0.2161, 0.0384, 0.1249], ["Ti", "2i", 0.2848, 0.4592, 0.8715], ["Ti", "2i", 0.337, 0.6582, 0.6245], ["Ti", "2i", 0.412, 0.0904, 0.875], ["Ti", "2i", 0.4616, 0.2876, 0.6225], ["Ge", "2i", 0.2583, 0.7111, 0.1249], ["Si", "2i", 0.0111, 0.4673, 0.6249], ["Si", "2i", 0.0922, 0.1355, 0.8747], ["Si", "2i", 0.157, 0.1133, 0.6252], ["Si", "2i", 0.239, 0.7838, 0.8722], ["Si", "2i", 0.3434, 0.3859, 0.3752], ["Si", "2i", 0.4071, 0.3632, 0.1247], ["Si", "2i", 0.4912, 0.0364, 0.3775]]}}, "values": {"formation_energy_eV_per_atom": -0.771, "energy_above_hull_meV_per_atom": 8, "cohesive_energy_eV_per_atom": 5.4, "band_gap_eV": 0.0, "states_at_fermi_level_per_eV_per_atom": 0.24, "unenhanced_sommerfeld_coefficient_mJ_per_K2_per_mol_of_atoms": 0.58, "density_g_per_cm3": 4.55, "volume_Å3_per_atom": 14.88, "magnetic_order": "none", "dimensions_of_bonding": 3, "is_polar": false, "nearest_neighbours_Å": {"Si–Si": 2.39, "Ge–Si": 2.46, "Ti–Si": 2.54}, "neighbours": {"Ti1 and Ti6": "7 Si at 2.56 to 2.77 Å and 8 Ti at 3.16 to 3.49 Å", "Ti2": "5 Si at 2.55 to 2.75 Å, 2 Ge at 2.57 and 2.60 Å and 7 Ti at 3.19 to 3.43 Å", "Ti3, Ti5 and Ti8": "6 Si at 2.56 to 2.80 Å, 1 Ge at 2.60 Å and 10 Ti at 3.16 to 3.68 Å", "Ti4 and Ti7": "6 Si at 2.54 to 2.76 Å, 1 Ge at 2.77 to 2.82 Å and 8 Ti at 3.19 to 3.50 Å", "Ge": "2 Si at 2.46 Å and 7 Ti at 2.57 to 2.82 Å", "Si1, Si2, Si3, Si5 and Si6": "2 Si at 2.39 to 2.40 Å and 7 Ti at 2.55 to 2.77 Å", "Si4 and Si7": "1 Si at 2.40 Å, 1 Ge at 2.46 Å and 7 Ti at 2.54 to 2.80 Å"}, "shortest_distances_of_other_pairs_Å": {"Ge–Ge": 3.96}, "lowest_mixture_of_other_formulas": [{"formula": "TiSi", "space_group": "Pnma", "share_of_atoms": 0.875, "formation_energy_eV_per_atom": -0.796, "structure_is_from": "the Materials Project"}, {"formula": "Ti5Ge4", "space_group": "Pnma", "share_of_atoms": 0.113, "formation_energy_eV_per_atom": -0.737, "structure_is_from": "the Materials Project"}, {"formula": "Ge", "share_of_atoms": 0.013}], "energy_above_that_mixture_meV_per_atom": 8}, "notes_on_the_results": {"notes": ["No lower state came from starting with parallel spins."]}, "run_times": {"relaxation_and_ground_state": ["The learned potential PET-MAD, first guess at the structure, which DFT may not use (32 atoms): 10 s on 4 vCPUs (Intel Xeon).", "r²SCAN single point, 5 runs (32 atoms): from 17 s (80 k-points, light settings) to 55 s (6×6×6 k-mesh) on 16 vCPUs (AMD EPYC), summing to 2.5 min.", "r²SCAN relaxation (32 atoms, 96 k-points, 5 steps): 42 s on 16 vCPUs (AMD EPYC).", "r²SCAN single point with band energies (32 atoms, 100 k-points, bands at 258 k-points): 87 s on 16 vCPUs (AMD EPYC).", "Together these used 75 vCPU-minutes."]}}